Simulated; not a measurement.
{"formula": "Mo2BC", "space_group": "Cmcm", "property": "the elastic constants, and the bulk, shear and Young's moduli, in a hybrid", "method": {"name": "small strains in a hybrid, starting from the crystal as relaxed in r²SCAN0", "program": "dft", "run_in": "r²SCAN0", "as_run": ["The DFT code strained the relaxed crystal in r²SCAN0. Its stresses are corrected for a coarse k-mesh by runs of r²SCAN. r²SCAN has next to no gap there, so a second coarse mesh checks that correction. With unscreened exchange a metal's shear constants may be further off."], "in_general": "The crystal is strained slightly along each independent direction, in the hybrid that relaxed it and its own magnetic order. Each cell's atoms are relaxed on a coarse k-mesh, and r²SCAN's change of stress on a fine one corrects for that, except in a magnetic or correlated insulator, or where a strain nearly closes r²SCAN's gap. The moduli are Hill's means at 0 K. The DFT code relaxes the crystal and each strained cell's atoms, and gives the stresses. Our own scripts combine them and fit the constants.", "caveats": ["Those differ slightly, which adds to the error of any difference between the runs, and can by itself fail a check."]}, "notes": ["The DFT code strained the relaxed crystal in r²SCAN0. Its stresses are corrected for a coarse k-mesh by runs of r²SCAN. r²SCAN has next to no gap there, so a second coarse mesh checks that correction. With unscreened exchange a metal's shear constants may be further off."], "structure": {"cell": {"a": 3.072, "b": 17.286, "c": 3.041}, "sites": [["Mo", "4c", 0, 0.0718, 0.25], ["Mo", "4c", 0, 0.3156, 0.25], ["B", "4c", 0, 0.4713, 0.25], ["C", "4c", 0, 0.1914, 0.25]], "relaxed_in": "r²SCAN0", "starting_structure": "a calculated one from the Materials Project"}, "values": {"bulk_modulus_in_GPa": 367, "shear_modulus_in_GPa": 220, "Young's_modulus_in_GPa": 551}, "notes_on_the_results": {"notes": ["Elastic constants in GPa (atoms relaxed under strains of about 2%, x along a and y in the plane of a and b): C₁₁ = 631, C₁₂ = 232, C₁₃ = 229, C₂₂ = 645, C₂₃ = 224, C₃₃ = 662, C₄₄ = 195, C₅₅ = 296, C₆₆ = 207.", "A polycrystal, by Hill's mean: bulk modulus 367 GPa, shear modulus 220 GPa, Young's modulus 551 GPa, Poisson's ratio 0.25.", "With 243 k-points on the coarse mesh in place of 160, the bulk and shear moduli are 368 and 218 GPa, and single strains' stiffnesses move by up to 3%.", "Held at r²SCAN0's lattice and not its own, and with its atoms relaxed, r²SCAN gives a bulk modulus of 368 GPa and a shear modulus of 210 GPa."], "on_the_method": {"caveats": ["With 243 k-points on the coarse mesh in place of 160, the bulk and shear moduli are 368 and 218 GPa, and single strains' stiffnesses move by up to 3%."]}}, "run_times": {"this_calculation": ["r²SCAN relaxation in a fixed cell for the elastic constants, 7 runs (8 atoms, 22×22×22 k-mesh): from 2.4 min to 7.8 min (both of those: 5 steps) on 16 vCPUs, summing to 32 min.", "r²SCAN0 relaxation in a fixed cell for the elastic constants, 6 runs (8 atoms, 160 k-points): from 2.0 min (6 steps) to 5.3 min (4 steps) on 16 vCPUs, summing to 22 min.", "r²SCAN single point for the elastic constants, 12 runs (8 atoms): from 6 s (160 k-points) to 7 s (243 k-points) on 4 vCPUs (AMD EPYC), summing to 79 s.", "r²SCAN single point for the elastic constants, 6 runs (8 atoms, 22×22×22 k-mesh): 29 s to 2.3 min each on 16 vCPUs, summing to 7.2 min.", "r²SCAN0 single point for the elastic constants, 6 runs (8 atoms, 243 k-points): 38 s to 1.7 min each on 16 vCPUs, summing to 6.3 min.", "Together these used 18 vCPU-hours."]}}